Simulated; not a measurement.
{"formula": "Cu2SiTe4", "space_group": "P-42m", "property": "plasma frequency and Fermi velocity", "method": {"name": "r²SCAN+rVV10", "program": "The DFT code and BoltzTraP2 26.3.1", "known_error": "In our tests on 28 metals, its plasma frequencies missed the measured ones by 13% in the median and were mostly too high, most of all in the magnets Fe and FeSn, at 1.7 and 2.6 times the measured."}, "notes": ["BoltzTraP2 interpolated the bands from 115 irreducible k-points. The sums over the Fermi surface are at 300 K, without spin–orbit coupling. The plasma frequency is Drude's, unscreened. All electrons are taken to have one mean free path λ, which isn't calculated. Correlations that make electrons heavier are left out."], "structure": {"cell": {"a": 5.918, "c": 5.407}, "sites": [["Cu", "2e", 0.5, 0, 0], ["Si", "1b", 0.5, 0.5, 0.5], ["Te", "4n", 0.2402, 0.2402, 0.2604]], "relaxed_in": "r²SCAN+rVV10", "starting_structure": "a calculated one from the Alexandria database"}, "values": {"plasma_frequency_eV": 3.44, "rms_fermi_velocity_1e5_m_per_s": 4.22, "resistivity_times_mean_free_path_1e-16_ohm_m2": 19.1, "lowest_plasma_frequency_eV": 3.32, "highest_plasma_frequency_eV": 3.68, "resistivity_times_mean_free_path_along_best_axis_1e-16_ohm_m2": 16.5, "resistivity_times_mean_free_path_along_worst_axis_1e-16_ohm_m2": 20.8}, "ground_state": {"method": "r²SCAN+rVV10", "program": "dft", "energy_above_hull_meV_per_atom": 62, "magnetic_order": "none"}, "notes_on_the_results": {"notes": ["The plasma frequency is 3.32 eV in the ab plane and 3.68 along c, with a root mean square of 3.44. On their own k-mesh, these sums have 0.69 states per eV and atom at the Fermi level.", "The resistivity times λ is 20.8 × 10⁻¹⁶ Ω m² in the ab plane and 16.5 along c, with a harmonic mean of 19.1."]}, "run_times": {"this_property": ["r²SCAN+rVV10 single point with band energies (7 atoms, 250 k-points, bands at 54 k-points): 11 s on 4 vCPUs (AMD EPYC).", "r²SCAN+rVV10 single point with band energies, 2 runs (7 atoms, 250 k-points): 20 s (bands at 115 k-points) and 31 s (bands at 320 k-points) on 16 vCPUs (Intel Xeon).", "BoltzTraP2, band interpolation and Boltzmann transport, 2 runs (7 atoms, 5 bands): 3 s (54 irreducible k-points) and 3 s (115 irreducible k-points) on 4 vCPUs (Intel Xeon).", "Together these used 15 vCPU-minutes."]}}